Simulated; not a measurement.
{"material": "amorphous Si₇₁Ge₁₅Al₁₄ oxide", "nominal_atomic_percent": {"Al": 4.78, "Ge": 5.12, "O": 65.87, "Si": 24.23}, "how_its_cells_were_made": "The learned potential PET-MAD-S 1.6 cooled 6 melts of about 99 atoms (starting temperature 3900 to 4400 K) at 86 to 97 K/ps, with its pressure corrected to DFT's, to 45% of their starting temperature, and then to 300 K in a few ps. VASP, in r²SCAN+rVV10 without spin, then relaxed each glass's atoms and volume at 0 K. Springs kept the hot anions from pairing. So fast a quench leaves more disorder than a real glass has, and the composition may really crystallise or unmix.", "cell": "Number 5 of 6. One cell's values scatter about the glass's.", "atoms_in_the_cell": {"Al": 6, "Ge": 5, "O": 67, "Si": 24}, "structure": {"method": "A learned potential's quench, last relaxed in r²SCAN+rVV10 by our DFT code.", "cubic_cell_side_angstrom": 11.315, "positions_angstrom": {"Al": [[9.52, 6.88, 0.94], [7.07, 8.79, 11.3], [0.06, 9.12, 2.17], [9.83, 8.61, 7.1], [5.28, 0.46, 6.76], [3.48, 9.34, 7.28]], "Ge": [[8.56, 9.43, 2.47], [11.28, 8.12, 10.24], [8.84, 0.42, 0.25], [1.2, 11.24, 5.92], [8.95, 6.72, 9.54]], "O": [[7.04, 5.53, 5.9], [10.73, 8.32, 0.64], [4.76, 6.54, 4.91], [5.85, 8.61, 1.16], [8.42, 3.48, 2.75], [2.9, 2.86, 7.2], [3.4, 8.34, 8.67], [8.67, 7.49, 6.48], [5.24, 0.14, 10.25], [1.47, 1.56, 5.39], [9.05, 1.38, 7.53], [1.47, 1.01, 2.09], [2.76, 10.59, 9.96], [3.13, 1.73, 10.59], [10.07, 10.17, 2.74], [4.03, 8.9, 5.69], [6.93, 1.37, 3.01], [2.17, 7.4, 4.9], [5.23, 6.08, 1.54], [8.82, 0.18, 9.86], [9.87, 5.35, 1.63], [10.79, 0.07, 6.12], [6.09, 3.51, 1.53], [5.76, 0.12, 4.97], [0.6, 3.92, 6.26], [3.56, 5.94, 9.45], [1.46, 7.31, 10.11], [1.58, 9.77, 1.71], [0.12, 8.01, 3.49], [10.44, 4.68, 4.09], [3.95, 7.98, 2.93], [0.28, 9.83, 9.65], [4.02, 4.28, 0.06], [4.72, 4.75, 6.82], [8.1, 10.15, 0.76], [2.73, 3.8, 4.8], [6.58, 9.26, 9.7], [4.62, 3.53, 9.05], [9.9, 2.55, 5.36], [4.78, 10.43, 7.86], [6.86, 0.11, 8.11], [10.03, 7.98, 8.83], [8.35, 0.5, 5.15], [1.07, 1.1, 9.1], [1.86, 10.44, 7.5], [10.45, 0.61, 0.82], [3.66, 7.71, 0.12], [4.19, 1.88, 3.77], [7.9, 1.81, 0.66], [8.54, 7.76, 2.15], [9.53, 4.94, 6.54], [11.3, 8.34, 6.24], [10.3, 6.32, 10.58], [7.31, 10.07, 3.48], [3.69, 11.21, 1.03], [10.88, 2.86, 2.28], [5.44, 2.14, 6.97], [3.37, 10.82, 3.42], [8.08, 7.36, 10.95], [9.02, 10.06, 7.58], [2.04, 3.78, 9.6], [1.38, 9.95, 4.79], [0.69, 2.47, 0.01], [3.71, 4.14, 2.49], [8.01, 5.85, 8.41], [3.62, 0.3, 5.96], [5.42, 4.05, 4.45]], "Si": [[4.13, 0.43, 4.45], [10.45, 4.05, 5.57], [0.21, 1.74, 1.35], [3.07, 7.4, 9.94], [3.54, 4.4, 9.87], [3.73, 0.27, 10.8], [1.69, 2.29, 10.1], [9.92, 4.14, 2.65], [1.41, 10.81, 9.1], [5.51, 5.27, 5.52], [4.46, 3.3, 7.47], [8.52, 0.06, 8.29], [4.63, 7.61, 1.47], [2.47, 11.02, 2.08], [3.73, 7.75, 4.57], [4.01, 3.47, 3.9], [4.83, 4.53, 1.4], [5.87, 10.53, 9.09], [8.32, 5.98, 6.76], [9.58, 1.13, 6.01], [0.84, 8.36, 4.87], [1.91, 3.03, 5.95], [7.33, 2.59, 2.0], [7.18, 0.23, 4.1]]}}, "density": {"method": "The volume that VASP's r²SCAN+rVV10 gave after the learned potential's quench.", "known_error": "It was 4% from the measured density (root mean square) in 45 oxide glasses and dense films.", "g_per_cm3": 2.6}, "thermal_conductivity": {"method": "Calculated by the harmonic theory of Allen and Feldman, in r²SCAN+rVV10 without spin, by our plane-wave PAW DFT code. That relaxed the cell's atoms again at its volume, to 0.003 eV/Å, and found its force constants by perturbation theory, at 500 eV and Γ. They were interpolated to 4×4×4 wavevectors, with the long-ranged forces of the Born charges. A mode's diffusivity sums its couplings to the others by the heat flux, and we gave that sum's delta function a Gaussian's standard deviation of 1.4 meV, which is four spacings of the lower half of the modes. The modes have Bose–Einstein statistics, and the structure is frozen at every temperature. Anharmonicity, the long free paths of sound waves, any electrons' heat and a film's interfaces are left out.", "known_error": "It usually reads low, and it failed its check on films. For about 55 bulk oxide glasses at room temperature, it gave a median 0.8 of the measured value, and 0.65 to 1.1 for eight in ten. About a quarter of those were measured as diffusivities, which we multiplied by our own heat capacities. For 19 oxide and nitride films the median was 0.8 too, but that range was 0.5 to 1.6, and it predicted the changes between one laboratory's films no better than assuming none. In–Zn and In–Ga–Zn oxides read 0.45 to 0.75, and no oxide of Hf or Zr could be checked. Other temperatures are nearly unchecked, and the cold values can be much lower still, as Si₃N₄'s was at 100 K.", "at_300_k_w_per_m_k": 0.887, "along_x_y_and_z_at_300_k_w_per_m_k": [0.885, 0.803, 0.972], "by_temperature_w_per_m_k": {"100 K": 0.453, "150 K": 0.624, "200 K": 0.741, "250 K": 0.825, "300 K": 0.887, "400 K": 0.971, "500 K": 1.02, "600 K": 1.06}}, "dielectric_response": {"method": "Perturbation theory in r²SCAN+rVV10 by our DFT code, on a shifted 2×2×2 mesh, with the ions' part from the harmonic modes at Γ. One soft mode can dominate that part in a cell.", "known_error": "These weren't themselves checked against measurements. In 356 oxide cells both constants were a median 2% above those of a method in VASP, whose static constant erred by about 25% against measured oxides. That one was 1.6 to 1.8 times too high for five of nine films with much La or Zr, and only 0.4 to 0.6 of the four highest measured constants, those of Nb₂O₅, SrTa₂O₆, LaLuO₃ and a bismuth borate.", "electronic_dielectric_constant": 2.33, "static_dielectric_constant": 4.7, "mean_born_charges_e": {"Al": 2.72, "Ge": 3.15, "O": -1.65, "Si": 3.28}}, "run_times": ["r²SCAN+rVV10 relaxation, perturbation theory with a field and Allen–Feldman sums in our DFT code (102 atoms): 470 s on 16 vCPUs (AMD EPYC)."]}